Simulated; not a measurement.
{"formula": "Tl4CaPu3O12", "space_group": "Im-3m", "property": "electric field gradients and quadrupole couplings", "method": {"name": "r²SCAN+U (U = 1 eV on Pu)", "program": "dft", "known_error": "In our tests on 74 crystals, none a known magnet or with a U, 83 quadrupole couplings lay typically 10% from the measured ones, but small ones can be far off, and in four salts with nearly degenerate d orbitals Fe's Mössbauer splittings were mostly 1.6 to 3 times too large."}, "notes": ["The gradients are for atoms at rest. Vzz is the tensor's principal value of largest size. A coupling is the size of eQVzz/h, for the isotope's tabulated quadrupole moment Q (Stone, IAEA, INDC(NDS)-0833, 2021). A site's number counts its element's sites in the structure's order.", "Spin–orbit coupling is left out, which can move the gradients at and beside Tl and Pu. In our tests it moved some heavy elements' by next to nothing, and Bi's in Bi₂Se₃ by over half.", "We haven't compared a gradient at Tl with measurement, so the known error doesn't cover it.", "The remaining notes are on the crystal's structure and ground state.", "r²SCAN+U can choose the wrong magnetic order, or give one to a crystal that really has none."], "caution": "The crystal's structure or ground state is in some doubt; see the notes after the results.", "values": {"sites": {"Tl": {"Vzz_1e21_V_per_m2": 5.99, "asymmetry": 0.04}, "Ca": {"Vzz_1e21_V_per_m2": -0.035, "asymmetry": 0.0, "isotope": "43Ca", "quadrupole_coupling_size_MHz": 0.034, "highest_NQR_line_MHz": 0.007}, "Pu": {"Vzz_1e21_V_per_m2": null}, "O1": {"Vzz_1e21_V_per_m2": 4.02, "asymmetry": 0.26, "Vzz_axis": "along ⟨100⟩ (towards a neighbouring Pu)", "isotope": "17O", "quadrupole_coupling_size_MHz": 2.49, "highest_NQR_line_MHz": 0.736}, "O2": {"Vzz_1e21_V_per_m2": 4.27, "asymmetry": 0.17, "Vzz_axis": "along ⟨100⟩ (towards a neighbouring Pu)", "isotope": "17O", "quadrupole_coupling_size_MHz": 2.64, "highest_NQR_line_MHz": 0.788}}}, "structure": {"cell": {"a": 8.609}, "sites": [["Tl", "8c", 0.25, 0.25, 0.25], ["Ca", "2a", 0, 0, 0], ["Pu", "6b", 0, 0.5, 0.5], ["O", "12d", 0.25, 0, 0.5], ["O", "12e", 0.2772, 0, 0]], "relaxed_in": "r²SCAN+U (U = 1 eV on Pu)", "starting_structure": "a calculated one from the Alexandria database"}, "ground_state": {"method": "r²SCAN+U", "program": "dft", "energy_above_hull_meV_per_atom": 150, "magnetic_order": "ferromagnetic"}, "notes_on_the_results": {"notes": ["In 10²¹ V/m², Vzz comes out as +46.7 (asymmetry 0.21) at Pu. That isn't given as a value, since the f shell may be partly filled, and this calculation can't be relied on for which of its orbitals are filled.", "By Löwdin's projections, O1's p orbital along the axis of Vzz holds 1.49 electrons, and the two across it 1.62 each on average; O2's p orbital along the axis of Vzz holds 1.48 electrons, and the two across it 1.59 each on average. These counts move charge from anions to cations, so they compare only between sites with like neighbours, and to about 0.03 electron. In our tests an imbalance of under 0.2 electron followed the gradient poorly.", "The gradients are those of the magnetic state, whose order, uneven filling of the orbitals or slight distortion can give a site a gradient or an asymmetry that the structure's symmetry forbids. Where it makes a site's atoms differ, the largest is given. Vzz runs from +5.66 to +5.99 at Tl. An NQR line leaves out the hyperfine field of that order, which would split it.", "The remaining notes are on the crystal's structure and ground state.", "The ground state's moments on plutonium are the spins alone, without the orbital moments that spin–orbit coupling brings. The real moments on plutonium, and their order, may be quite different, or they may vanish.", "An order of the f orbitals shifts atoms by up to 0.03 Å, which is averaged out in the structure that is given.", "The electrons with a U may settle in several states, and this is the lowest that a search found in this cell."]}, "run_times": {"this_property": ["r²SCAN+U single point with electric field gradients (20 atoms, 256 k-points, spin-polarised): 58 s on 16 vCPUs (Intel Xeon).", "r²SCAN+U single point (20 atoms, 256 k-points, spin-polarised): 66 s on 16 vCPUs (Intel Xeon).", "Together these used 33 vCPU-minutes."]}}